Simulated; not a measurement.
{"formula": "Li2Au4AlSn", "space_group": "R-3m", "property": "Mössbauer parameters", "of": {"nucleus": "197Au"}, "method": {"name": "r²SCAN", "program": "dft", "known_error": "Those of linear gold(I) were 11 to 38% too small, and those of square-planar gold(III) up to 1.9 mm/s off, most of all where the measured one is near zero."}, "notes": ["Spin–orbit coupling is left out, which can move the gradients at and beside Au and Sn. In our tests it moved some heavy elements' by next to nothing, and Bi's in Bi₂Se₃ by over half.", "The line was fitted to shifts from −1.47 to +2.45 mm/s, so one outside that range may be further off."], "caution": "Some of these results are doubtful; see the notes after them.", "structure": {"cell": {"a": 4.51, "c": 22.724}, "sites": [["Li", "6c", 0, 0, 0.2484], ["Au", "6c", 0, 0, 0.1138], ["Au", "6c", 0, 0, 0.3666], ["Al", "3a", 0, 0, 0], ["Sn", "3b", 0, 0, 0.5]], "relaxed_in": "r²SCAN", "starting_structure": "a calculated one from the Alexandria database"}, "values": {"sites": {"Au1": {"isomer_shift_mm_per_s": null, "quadrupole_splitting_mm_per_s": 0.13, "Vzz_1e21_V_per_m2": 1.19, "asymmetry": 0, "Vzz_axis": "along c (towards a neighbouring Al)"}, "Au2": {"isomer_shift_mm_per_s": null, "quadrupole_splitting_mm_per_s": 0.49, "Vzz_1e21_V_per_m2": 4.62, "asymmetry": 0, "Vzz_axis": "along c (towards a neighbouring Li)"}}}, "ground_state": {"method": "r²SCAN", "program": "dft", "energy_above_hull_meV_per_atom": 1, "magnetic_order": "none"}, "notes_on_the_results": {"notes": ["The parameters are for atoms at rest. Velocities are for the γ ray of 77.3 keV. The splitting has the sign of eQVzz, for the ground level's tabulated quadrupole moment Q of +547 mb (Stone, IAEA, INDC(NDS)-0833, 2021). A site's number counts its element's sites in the structure's order.", "At Au1 the isomer shift comes out as +3.83 mm/s.", "At Au1, a coarser mesh of k-points changes the quadrupole splitting by 0.02 mm/s.", "At Au2 the isomer shift comes out as +2.41 mm/s.", "By Löwdin's projections in the DFT code, Au1's d orbitals hold 9.72 electrons, and dxy + dx²−y² − (dxz + dyz)/2 − dz² is +0.03, with z along the axis of Vzz; Au2's d orbitals hold 9.71 electrons, and dxy + dx²−y² − (dxz + dyz)/2 − dz² is −0.03, with z along the axis of Vzz. These counts move charge from anions to cations, so they compare only between sites with like neighbours, and to about 0.03 electron. A positive imbalance makes Vzz more positive, but uneven p orbitals, which aren't counted, often outweigh it.", "The isomer shift is against a source in Pt, from the density at the nucleus by a straight line that is fitted to the measured shifts of 12 sites. It misses those by nearly a fifth of their range, so the shift isn't given as a value."]}, "run_times": {"this_property": ["r²SCAN single point with electric field gradients (8 atoms, 2,916 k-points): 34 s on 4 vCPUs (AMD EPYC).", "r²SCAN single point with electric field gradients on a coarser k-mesh as a check (8 atoms, 1,372 k-points): 46 s on 4 vCPUs (Intel Xeon).", "r²SCAN single point (8 atoms, 864 k-points): 34 s on 4 vCPUs (Intel Xeon).", "Together these used 7.6 vCPU-minutes."]}}